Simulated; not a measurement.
{"formula": "GaSbO3", "space_group": "Cc", "property": "electric field gradients and quadrupole couplings", "method": {"name": "r²SCAN", "program": "dft", "known_error": "In our tests on 74 crystals, 83 quadrupole couplings of various elements lay typically 10% from the measured ones, and within 25% four times in five, though small ones can be far off."}, "notes": ["The gradients are for atoms at rest. Vzz is the tensor's principal value of largest size. A coupling is the size of eQVzz/h, for the isotope's tabulated quadrupole moment Q (Stone, IAEA, INDC(NDS)-0833, 2021). A site's number counts its element's sites in the structure's order.", "Spin–orbit coupling is left out, which can move the gradients at and beside Sb. In our tests it moved some heavy elements' by next to nothing, and Bi's in Bi₂Se₃ by over half.", "The remaining notes are on the crystal's structure and ground state.", "The gap in r²SCAN is typically 20 to 30% too narrow, by our tests."], "values": {"sites": {"Ga": {"Vzz_1e21_V_per_m2": -5.69, "asymmetry": 0.43, "isotope": "69Ga", "quadrupole_coupling_size_MHz": 23.5, "highest_NQR_line_MHz": 12.1}, "Sb": {"Vzz_1e21_V_per_m2": -34.9, "asymmetry": 0.1, "Vzz_axis": "at 19° to its shortest bond (to O)", "isotope": "121Sb", "quadrupole_coupling_size_MHz": 458, "highest_NQR_line_MHz": 137}, "O1": {"Vzz_1e21_V_per_m2": -8.53, "asymmetry": 0.48, "isotope": "17O", "quadrupole_coupling_size_MHz": 5.28, "highest_NQR_line_MHz": 1.52}, "O2": {"Vzz_1e21_V_per_m2": 9.21, "asymmetry": 0.77, "isotope": "17O", "quadrupole_coupling_size_MHz": 5.7, "highest_NQR_line_MHz": 1.57}, "O3": {"Vzz_1e21_V_per_m2": -7.18, "asymmetry": 0.58, "isotope": "17O", "quadrupole_coupling_size_MHz": 4.45, "highest_NQR_line_MHz": 1.26}}}, "structure": {"cell": {"a": 10.311, "b": 5.577, "c": 5.549, "beta": 111.82}, "sites": [["Ga", "4a", 0, 0.1731, 0], ["Sb", "4a", 0.2072, 0.3154, 0.633], ["O", "4a", 0.0574, 0.085, 0.3465], ["O", "4a", 0.0766, 0.4371, 0.9093], ["O", "4a", 0.3078, 0.3545, 0.3731]], "relaxed_in": "r²SCAN", "starting_structure": "a calculated one from the Alexandria database"}, "ground_state": {"method": "r²SCAN", "program": "dft", "energy_above_hull_meV_per_atom": 67, "magnetic_order": "none"}, "notes_on_the_results": {"notes": ["Among the atoms of Sb, Vzz lies along 2 different directions.", "By Löwdin's projections, Sb's p orbital along the axis of Vzz holds 0.78 electrons, and the two across it 0.51 each on average. These counts move charge from anions to cations, so they compare only between sites with like neighbours, and to about 0.03 electron. In our tests such counts followed large changes of a gradient, but not always those of about 10%."]}, "run_times": {"this_property": ["r²SCAN single point with electric field gradients (10 atoms, 280 k-points): 19 s on 4 vCPUs (AMD EPYC).", "r²SCAN single point (10 atoms, 280 k-points): 27 s on 4 vCPUs (AMD EPYC).", "Together these used 3.1 vCPU-minutes."]}}